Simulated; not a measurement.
{"formula": "Zn2Si2AsP3", "space_group": "C2", "property": "Seebeck coefficient against doping and temperature", "of": {"carriers": "holes"}, "method": {"name": "Boltzmann equation at a constant relaxation time, on HSE06's bands with spin–orbit coupling, as our own script fitted them to its levels and r²SCAN's", "program": "The DFT code and BoltzTraP2 26.3.1"}, "notes": ["BoltzTraP2 interpolated the bands from 589 k-points that symmetry leaves distinct, and misses further points near the edges by about 1 meV.", "Each mass is that of one parabolic band with as many holes and the same conductivity or Seebeck coefficient.", "The values without an axis are for grains of all orientations side by side. In so low a symmetry the axes are the conductivity's principal ones, which are found anew at each doping and temperature.", "While one sign of carrier conducts, the coefficient depends on how the relaxation time changes with energy, and not on its length. The second set of values has scattering in proportion to the density of states, which in doped crystals missed measurements by more, nearly always falling short, and sometimes had the wrong sign.", "Doping only moves the Fermi level in the static crystal's bands, which is crude at 10²¹ per cm³. Phonon drag and polarons are left out, and whether the crystal can be so doped or so heated isn't calculated.", "The remaining notes are on the crystal's structure and ground state.", "The gap in r²SCAN is typically 20 to 30% too narrow, by our tests."], "caution": "Some of these results are doubtful; see the notes after them.", "structure": {"cell": {"a": 11.868, "b": 5.424, "c": 5.442, "beta": 116.99}, "sites": [["Zn", "4c", 0.1287, 0, 0.8703], ["Si", "4c", 0.1268, 0.5136, 0.3822], ["As", "2a", 0, 0.2696, 0], ["P", "2b", 0, 0.7427, 0.5], ["P", "4c", 0.2499, 0.7595, 0.268]], "relaxed_in": "r²SCAN", "starting_structure": "a calculated one from the Materials Project"}, "values": {"net_doping_per_cm3": [1e+18, 1e+19, 1e+20, 1e+21], "seebeck_coefficient_microvolt_per_K": {"300 K": [431, 252, 131, 53], "600 K": [595, 400, 227, 99], "900 K": [680, 482, 294, 136]}, "seebeck_coefficient_with_scattering_by_density_of_states_microvolt_per_K": {"300 K": [312, 136, 46, 23], "600 K": [454, 262, 111, 41], "900 K": [544, 349, 173, 61]}, "seebeck_coefficient_by_axis_microvolt_per_K": {"best conducting": {"300 K": [415, 236, 116, 51], "600 K": [572, 378, 208, 95], "900 K": [660, 463, 277, 133]}, "second": {"300 K": [441, 261, 131, 56], "600 K": [597, 402, 226, 103], "900 K": [679, 482, 293, 140]}, "third": {"300 K": [457, 282, 160, 52], "600 K": [634, 439, 257, 98], "900 K": [708, 510, 316, 136]}}, "conductivity_over_relaxation_time_1e18_per_ohm_m_s": {"300 K": [0.067, 0.64, 5.7, 48], "600 K": [0.056, 0.56, 5.3, 47], "900 K": [0.051, 0.51, 5.0, 44]}, "conductivity_over_relaxation_time_by_axis_1e18_per_ohm_m_s": {"best conducting": {"300 K": [0.1, 0.97, 7.5, 52], "600 K": [0.074, 0.73, 6.6, 50], "900 K": [0.061, 0.6, 5.7, 47]}, "second": {"300 K": [0.061, 0.6, 5.6, 47], "600 K": [0.054, 0.54, 5.2, 45], "900 K": [0.049, 0.49, 4.8, 43]}, "third": {"300 K": [0.035, 0.35, 3.9, 46], "600 K": [0.04, 0.4, 4.2, 45], "900 K": [0.043, 0.43, 4.3, 42]}}, "undoped_seebeck_coefficient_microvolt_per_K": {"900 K": -132}, "undoped_seebeck_coefficient_with_scattering_by_density_of_states_microvolt_per_K": {"900 K": -223}, "undoped_seebeck_coefficient_by_axis_microvolt_per_K": {"best conducting": {"900 K": -33}, "second": {"900 K": -296}, "third": {"900 K": -75}}, "undoped_conductivity_over_relaxation_time_1e18_per_ohm_m_s": {"900 K": 6.3e-05}, "undoped_conductivity_over_relaxation_time_by_axis_1e18_per_ohm_m_s": {"best conducting": {"900 K": 6.9e-05}, "second": {"900 K": 6.2e-05}, "third": {"900 K": 5.8e-05}}, "undoped_carriers_of_each_sign_per_cm3": {"900 K": 560000000000000.0}, "fermi_level_below_the_valence_band_top_eV": {"300 K": [-0.05, 0.01, 0.11, 0.3], "600 K": [-0.19, -0.07, 0.07, 0.28], "900 K": [-0.36, -0.18, 0.01, 0.26]}, "conductivity_mass_in_electron_masses": {"300 K": [0.42, 0.44, 0.5, 0.58], "600 K": [0.5, 0.5, 0.53, 0.6], "900 K": [0.55, 0.56, 0.57, 0.64]}, "seebeck_mass_in_electron_masses": {"300 K": [0.61, 0.69, 1.1, 1.8], "600 K": [1.1, 1.1, 1.3, 1.8], "900 K": [1.4, 1.4, 1.5, 1.8]}, "highest_power_factor_over_relaxation_time_1e10_W_per_m_K2_s": {"300 K": 14, "600 K": 46, "900 K": 82}, "doping_at_that_power_factor_per_cm3": {"300 K": 8e+20, "600 K": 9e+20, "900 K": 1e+21}, "seebeck_coefficient_at_that_power_factor_microvolt_per_K": {"300 K": 59, "600 K": 102, "900 K": 136}, "with_a_coefficient_of_at_least_100_microvolt_per_K": {"highest_power_factor_over_relaxation_time_1e10_W_per_m_K2_s": {"300 K": 12}, "doping_at_that_power_factor_per_cm3": {"300 K": 2e+20}, "seebeck_coefficient_at_that_power_factor_microvolt_per_K": {"300 K": 100}}, "gap_of_these_bands_eV": 1.88}, "ground_state": {"method": "r²SCAN", "program": "dft", "energy_above_hull_meV_per_atom": 4, "magnetic_order": "none"}, "notes_on_the_results": {"notes": ["The bands are r²SCAN's, corrected by a fit to HSE06's own levels at 56 k-points. Near the edges the fit misses a point that is left out of it by about 3 meV, on average.", "The bands have a gap of 1.88 eV, against a gap of 1.48 eV in r²SCAN with spin–orbit coupling.", "Within 0.3 eV of their top, the valence bands have maxima at Γ (one valley), at Γ (one valley, 0.11 eV lower) and at Γ (one valley, 0.22 eV lower).", "The undoped values hang on the gap, and the coefficient above all on the assumption that electrons and holes have the same relaxation time. At 900 K they hold only for a perfect crystal, since a real one's defects can outnumber so few carriers. At 900 K the coefficient can be tens of μV/K off, since the sums count no state over 18 kT from the Fermi level. At 300 and 600 K the gap is too wide for the sums to give them.", "The highest power factor is sought among the dopings of 10¹⁷ to 10²¹ per cm³ that give the coefficient the carriers' own sign, and leave the Fermi level within 0.5 eV of the gap. At 900 K it is still rising at one of those limits. At 300 K its coefficient is under 100 μV/K in size, so the carriers' own conduction of heat would leave a poor thermoelectric."], "on_the_method": {"known_error": "In our only tests with gaps over 1 eV in r²SCAN, on three oxides and TiCoSb, whose gaps reach 2.2 eV, it fell short of all 14 measured coefficients, typically by a third."}}, "run_times": {"this_property": ["r²SCAN+SOC single point with band energies, 8 runs (8 atoms, 60 k-points): from 10 s (bands at 17 k-points) to 27 s (bands at 130 k-points) on 16 vCPUs (AMD EPYC), summing to 2.5 min.", "Gaussian-process model of a hybrid's correction to the bands, 3 runs: 2 to 3 s each on 4 vCPUs (AMD EPYC), summing to 7 s.", "HSE06+SOC single point with band energies, 2 runs (8 atoms, 48 k-points, light settings): 1.9 min (bands at 22 k-points) and 2.4 min (bands at 17 k-points) on 16 vCPUs (AMD EPYC).", "BoltzTraP2, band interpolation and Boltzmann transport (8 atoms, 16 bands, 589 irreducible k-points): 38 s on 4 vCPUs (AMD EPYC).", "BoltzTraP2, band interpolation and search for valleys (8 atoms, 16 bands, 589 irreducible k-points): 35 s on 4 vCPUs (AMD EPYC).", "Together these used 1.9 vCPU-hours."]}}